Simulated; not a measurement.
{"formula": "Nb2Co2AlSb", "space_group": "I-42d", "property": "band gap under pressure", "method": {"name": "r²SCAN, from cells of slightly less and more volume with the shape and atoms relaxed, at 0 K", "program": "dft", "known_error": "In our tests of r²SCAN on nine mostly stiff crystals without moments, the gap's dE/d ln V was on average 1.0 eV from the measured one and its dE/dP 7 meV per GPa, though a soft crystal's error per GPa can be many times that."}, "notes": ["The slopes leave out spin–orbit coupling, which can change them.", "The remaining notes are on the crystal's structure and ground state.", "r²SCAN puts the magnetic metals Cr, Fe and Co too low in energy beside many of their compounds, so one that has been made can seem unstable, most of all where that element is among its competing phases.", "In an intermetallic compound, boride, carbide or silicide of a transition metal, the gap in r²SCAN can be too wide as well as too narrow."], "caution": "Some of these results are doubtful; see the notes after them.", "structure": {"cell": {"a": 5.827, "c": 11.654}, "sites": [["Nb", "8c", 0, 0, 0.2434], ["Co", "8d", 0.2448, 0.25, 0.125], ["Al", "4a", 0, 0, 0], ["Sb", "4b", 0, 0, 0.5]], "relaxed_in": "r²SCAN", "starting_structure": "a calculated one from the Open Quantum Materials Database"}, "values": {"gap_slope_with_pressure_meV_per_GPa": -0.5, "gap_slope_with_log_volume_eV": 0.09, "least_direct_gap_slope_with_log_volume_eV": 0.05, "hydrostatic_bulk_modulus_GPa": 173}, "ground_state": {"method": "r²SCAN", "program": "dft", "energy_above_hull_meV_per_atom": 40, "band_gap_eV": 0.84, "band_gap_with_spin_orbit_eV": 0.83, "magnetic_order": "none"}, "notes_on_the_results": {"notes": ["With 2% less and more volume (steps of 0.02 in ln V), and the shape and atoms relaxed, the pressure changes by +3.60 and −3.30 GPa, which is a bulk modulus of 173 GPa. Each 1% of volume changes a by 0.33% and c by 0.34%.", "The r²SCAN gap changes by −3 meV when squeezed and by +1 meV when stretched, so dE/d ln V is 0.09 eV and dE/dP is −0.5 meV per GPa. The two sides differ, so that slope is rough.", "The least direct gap changes by −2 meV when squeezed and by 0 meV when stretched, so its dE/d ln V is 0.05 eV and its dE/dP is −0.3 meV per GPa. The two sides differ, so that slope is rough.", "A slope of under 1 eV in the volume is within the method's error, so even its sign is unsure."]}, "run_times": {"this_property": ["r²SCAN relaxation in a fixed cell, 5 runs (12 atoms, 200 k-points): from 13 s (3 steps) to 22 s (4 steps) on 16 vCPUs (AMD EPYC), summing to 81 s.", "r²SCAN single point with band energies, 3 runs (12 atoms, 147 k-points, bands at 37 k-points): 21 to 22 s each on 4 vCPUs (AMD EPYC), summing to 64 s.", "Together these used 26 vCPU-minutes."]}}